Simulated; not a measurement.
{"formula": "CaAl2Si2O8", "space_group": "P2_1", "property": "refractive index and optical absorption", "method": {"name": "r²SCAN by independent particles, moved to HSE06's gap, without excitons, local fields, phonons or spin–orbit coupling", "program": "dft", "known_error": "In our tests on 54 crystals with direct gaps over 1.2 eV, it missed the refractive index measured below the gap by 3% on average, while Abbe numbers were about a quarter too high, and absorption near the edge was often only half the measured."}, "notes": ["The onsets share the error of HSE06's gap. In our tests on 19 crystals other than halides to which it gave over 6 eV, HSE06 missed the measured gap, mostly an edge of absorption, by 0.65 eV on average, and was usually too narrow.", "The remaining notes are on the crystal's structure and ground state.", "The gap in r²SCAN is typically 20 to 30% too narrow, by our tests."], "structure": {"cell": {"a": 4.85, "b": 8.586, "c": 8.233, "beta": 90.25}, "sites": [["Ca", "2a", 0.1368, 0, 0.2501], ["Al", "2a", 0.1006, 0.6681, 0.4356], ["Al", "2a", 0.3988, 0.3711, 0.0708], ["Si", "2a", 0.0949, 0.6824, 0.0486], ["Si", "2a", 0.3894, 0.3587, 0.4494], ["O", "2a", 0.0023, 0.1725, 0.7655], ["O", "2a", 0.1728, 0.2106, 0.0681], ["O", "2a", 0.1895, 0.2054, 0.442], ["O", "2a", 0.2186, 0.5003, 0.5379], ["O", "2a", 0.2318, 0.5263, 0.9701], ["O", "2a", 0.3046, 0.8309, 0.0418], ["O", "2a", 0.339, 0.8228, 0.4405], ["O", "2a", 0.4758, 0.411, 0.2704]], "relaxed_in": "r²SCAN", "starting_structure": "a calculated one from the Open Quantum Materials Database"}, "values": {"refractive_index_at_long_wavelengths": 1.55, "electronic_permittivity": 2.41, "refractive_index_at_589_nm": 1.56, "refractive_index_at_589_nm_by_polarisation": {"along a": 1.55, "along b": 1.57, "along c": 1.57}, "birefringence_at_long_wavelengths": 0.026, "birefringence_at_589_nm": 0.027, "abbe_number": 75, "onset_of_direct_absorption_at_1_per_μm_eV": 7.7, "onset_above_band_gap_eV": 1.07, "onset_of_direct_absorption_at_10_per_μm_eV": 8.24, "direct_absorption_at_589_nm_per_μm": 0, "efficiency_of_an_ideal_solar_cell_0.5_μm_thick_by_direct_absorption_percent": 0.0}, "measured": ["Measured: refractive index 1.581 (svyatoslavite, at 589 nm, greatest principal value).", "Measured: refractive index 1.578 (svyatoslavite, at 589 nm, middle principal value).", "Measured on CaAl2Si2O8 (anorthite, P-1): size of the birefringence 0.013 (at 589 nm, approximate value)."], "ground_state": {"method": "r²SCAN", "program": "dft", "energy_above_hull_meV_per_atom": 4, "magnetic_order": "none"}, "notes_on_the_results": {"notes": ["Every transition is moved up by 1.15 eV, which makes the least direct gap 6.63 eV, as in HSE06. That is also its band gap.", "The transition across r²SCAN's least direct gap, at Γ, is weak: its Kane energy 2|p|²/m is 0.04 eV, as a mean over polarisations. The first transition at that point whose mean Kane energy is 1 eV or more lies 1.15 eV higher.", "Direct absorption that is under 1 per μm, but can still matter in a thick piece, begins at the least direct gap of 6.63 eV.", "Some polarisation reaches 1 per μm at 7.45 eV, and at 7.89 eV all of them do, a spread of 0.44 eV. The first polarisation lies along b and the last along c, 90° apart.", "Up to 14 eV, the mean ε₂, smoothed, has a peak of 2.6 at 11.9 eV."]}, "run_times": {"this_property": ["HSE06 single point with band energies (26 atoms, 16 k-points, bands at 4 k-points): 44 s on 16 vCPUs (AMD EPYC).", "r²SCAN single point with independent-particle optics, 2 runs (26 atoms, 54 k-points): 39 s (1 k-point for the optics, 58 empty bands) and 14 min (85 empty bands) on 4 vCPUs (AMD EPYC).", "Together these used 70 vCPU-minutes."]}}